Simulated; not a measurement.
{"formula": "RbNpSe2", "space_group": "R-3m", "property": "electric field gradients and quadrupole couplings", "method": {"name": "r²SCAN+rVV10", "program": "dft", "known_error": "In our tests on 74 crystals, none a known magnet or with a U, 83 quadrupole couplings lay typically 10% from the measured ones, but small ones can be far off, and in four salts with nearly degenerate d orbitals Fe's Mössbauer splittings were mostly 1.6 to 3 times too large."}, "notes": ["The gradients are for atoms at rest. Vzz is the tensor's principal value of largest size. A coupling is the size of eQVzz/h, for the isotope's tabulated quadrupole moment Q (Stone, IAEA, INDC(NDS)-0833, 2021).", "Spin–orbit coupling is left out, which can move the gradients at and beside Np. In our tests it moved some heavy elements' by next to nothing, and Bi's in Bi₂Se₃ by over half.", "The gradients are those of the magnetic state, whose order, uneven filling of the orbitals or slight distortion can give a site a gradient or an asymmetry that the structure's symmetry forbids. Where it makes a site's atoms differ, the largest is given. An NQR line leaves out the hyperfine field of that order, which would split it.", "The remaining notes are on the crystal's structure and ground state.", "A partly filled 5f shell has several states in r²SCAN, and a calculation can end in one that is up to 0.1 eV per atom above the lowest, with another gap and another ranking of the magnetic orders.", "The ground state's moments on neptunium are the spins alone, without the orbital moments that spin–orbit coupling brings. The real moments on neptunium, and their order, may be quite different, or they may vanish.", "r²SCAN puts the filled 5f levels of neptunium too high and the empty ones too low, so the real gap may be much wider than r²SCAN's.", "The ground state's two gaps alone don't show whether spin–orbit coupling has inverted the bands.", "With spin–orbit coupling a gap in r²SCAN+rVV10 is usually too narrow, unless the bands are inverted, so it needn't be nearer the real one than the gap without.", "r²SCAN+rVV10 can choose the wrong magnetic order, or give one to a crystal that really has none."], "caution": "The crystal's structure or ground state is in some doubt; see the notes after the results.", "structure": {"cell": {"a": 4.328, "c": 23.714}, "sites": [["Rb", "3a", 0, 0, 0], ["Np", "3b", 0, 0, 0.5], ["Se", "6c", 0, 0, 0.234]], "relaxed_in": "r²SCAN+rVV10", "starting_structure": "a calculated one from the Alexandria database"}, "values": {"sites": {"Rb": {"Vzz_1e21_V_per_m2": -4.49, "asymmetry": 0.02, "Vzz_axis": "along c", "isotope": "87Rb", "quadrupole_coupling_size_MHz": 14.5, "highest_NQR_line_MHz": 7.24}, "Np": {"Vzz_1e21_V_per_m2": null}, "Se": {"Vzz_1e21_V_per_m2": -0.37, "asymmetry": 0.0}}}, "ground_state": {"method": "r²SCAN+rVV10", "program": "dft", "energy_above_hull_meV_per_atom": 0, "magnetic_order": "ferromagnetic", "kind_of_order_is_decided_in_this_method": false}, "notes_on_the_results": {"notes": ["In 10²¹ V/m², Vzz comes out as +9.55 (asymmetry 0.57) at Np. That isn't given as a value, since the f shell may be partly filled, and this calculation can't be relied on for which of its orbitals are filled.", "The remaining notes are on the crystal's structure and ground state.", "The magnetic order is undecided, since the lowest states are too close to rank with confidence.", "A distortion to a lower symmetry strains the crystal by up to 0.2%, which is averaged out in the structure that is given."]}, "run_times": {"this_property": ["r²SCAN+rVV10 single point with electric field gradients (4 atoms, 300 k-points, spin-polarised): 2.5 min on 4 vCPUs (Intel Xeon)."]}}